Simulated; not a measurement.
{"formula": "CoRuAl2", "space_group": "P4/mmm", "property": "magnetic moments under pressure", "method": {"name": "r²SCAN, from cells of slightly less and more volume with the shape and atoms relaxed, at 0 K", "program": "dft", "known_error": "In our tests of r²SCAN on three strongly magnetic metals, the net moment's fall with pressure was within 12% of the measured one in two of them, but three times too small in YFe₂, and in 29 crystals whose d ln m/d ln V was 1 or more, another meta-GGA found no magnetic order in half, and typically differed by a factor of two in the rest."}, "notes": ["The remaining notes are on the crystal's structure and ground state.", "r²SCAN puts the magnetic metals Cr, Fe and Co too low in energy beside many of their compounds, so one that has been made can seem unstable, most of all where that element is among its competing phases."], "caution": "Some of these results are doubtful; see the notes after them.", "structure": {"cell": {"a": 4.095, "c": 2.974}, "sites": [["Co", "1a", 0, 0, 0], ["Ru", "1c", 0.5, 0.5, 0], ["Al", "2e", 0, 0.5, 0.5]], "relaxed_in": "r²SCAN", "starting_structure": "a calculated one from the Open Quantum Materials Database"}, "values": {"log_moment_slope_with_log_volume": null, "hydrostatic_bulk_modulus_GPa": 180}, "ground_state": {"method": "r²SCAN", "program": "dft", "energy_above_hull_meV_per_atom": 9, "magnetic_order": "antiferromagnetic"}, "notes_on_the_results": {"notes": ["With 2% less and more volume (steps of 0.02 in ln V), and the shape and atoms relaxed, in the same magnetic order, the pressure changes by +3.65 and −3.57 GPa, which is a bulk modulus of 180 GPa. Each 1% of volume changes a by 0.30% and c by 0.39%.", "The integral of the spin density's size, which is 0.25 μB per atom, changes by −21.11% when squeezed and by +11.36% when stretched. Those make no single slope, as where the spin state changes. The squeezed side alone gives a d ln m/d ln V of 10.55 and the stretched side 5.68, and neither counts as a result.", "The remaining notes are on the crystal's structure and ground state.", "The crystal lies 9 meV per atom above another structure of this formula, one from the Materials Project in space group Fm-3m.", "DFT often gives a metal weak moments that the real one lacks, so this one's may not be real."]}, "run_times": {"this_property": ["r²SCAN relaxation in a fixed cell, 10 runs (8 atoms, 864 k-points, spin-polarised, 1 step): 14 to 20 s each on 16 vCPUs, summing to 2.8 min."]}}